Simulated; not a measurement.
{"formula": "Ti2FeRh", "space_group": "Fm-3m", "property": "Bader charges", "method": {"name": "r²SCAN, with Bader's analysis of the density", "program": "our DFT code", "known_error": "In our tests on over 100 crystals, our DFT code's and VASP's mean charges of an element differed by 0.01 e in the median, and by about 0.3 e at most, in perchlorates, where our DFT code's match a calculation with all the electrons."}, "notes": ["A Bader charge is not an oxidation state: in a salt it's usually smaller, and in an alloy it also counts how the atoms share the space.", "Our own script averages the atoms' charges, and gives any maximum of the density on a bond between two like atoms of a non-metal or metalloid to those atoms.", "Electrons between the atoms, as in an electride, count as an atom's unless the density has a maximum there.", "The remaining notes are on the crystal's structure and ground state.", "r²SCAN puts the magnetic metals Cr, Fe and Co too low in energy beside many of their compounds, so one that has been made can seem unstable, most of all where that element is among its competing phases.", "r²SCAN can give a metal moments that are too large, or that the real one lacks, and can choose the wrong order."], "values": {"mean_charges_e": {"Ti": 1.37, "Fe": -0.85, "Rh": -1.88}, "mean_basin_volumes_Å3": {"Ti": 9.7, "Fe": 15.8, "Rh": 21.3}}, "structure": {"cell": {"a": 6.094}, "sites": [["Ti", "8c", 0.25, 0.25, 0.25], ["Fe", "4a", 0, 0, 0], ["Rh", "4b", 0.5, 0.5, 0.5]], "relaxed_in": "r²SCAN", "starting_structure": "a calculated one from the Alexandria database"}, "ground_state": {"method": "r²SCAN", "program": "our DFT code", "energy_above_hull_meV_per_atom": 34, "magnetic_order": "ferromagnetic"}, "notes_on_the_results": {"notes": ["The remaining notes are on the crystal's structure and ground state.", "The crystal lies 34 meV per atom above another structure of this formula, one from Alexandria in space group P4/mmm."]}, "run_times": {"this_property": ["Our DFT code, r²SCAN single point with Bader charges (4 atoms, 16×16×16 k-mesh, spin-polarised): 45 s on 4 vCPUs (Intel Xeon)."]}}